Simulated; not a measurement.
{"formula": "Y2Ni2Ir2P3", "space_group": "I-4m2", "property": "electric field gradients and quadrupole couplings", "method": {"name": "r²SCAN", "program": "our DFT code", "known_error": "These runs use's own PAW data, which differ from the ground state's."}, "notes": ["The gradients are for atoms at rest. Vzz is the tensor's principal value of largest size. A coupling is the size of eQVzz/h, for the isotope's tabulated quadrupole moment Q (Stone, IAEA, INDC(NDS)-0833, 2021). A site's number counts its element's sites in the structure's order.", "Spin–orbit coupling is left out, which can move the gradients at and beside Ir. In our tests it moved some heavy elements' by next to nothing, and Bi's in Bi₂Se₃ by over half."], "caution": "Some of these results are doubtful; see the notes after them.", "structure": {"cell": {"a": 3.956, "c": 18.133}, "sites": [["Y", "4e", 0, 0, 0.1302], ["Ni", "4e", 0, 0, 0.3015], ["Ir", "4f", 0, 0.5, 0.4993], ["P", "2c", 0, 0.5, 0.25], ["P", "4e", 0, 0, 0.4204]], "relaxed_in": "r²SCAN", "starting_structure": "a calculated one, made by putting other elements into a structure from the Materials Project or the Crystallography Open Database and relaxing it with the learned potential PET-OMat"}, "values": {"sites": {"Y": {"Vzz_1e21_V_per_m2": -3.48, "asymmetry": 0.79}, "Ni": {"Vzz_1e21_V_per_m2": -2.98, "asymmetry": 0.63, "isotope": "61Ni", "quadrupole_coupling_size_MHz": 11.7, "highest_NQR_line_MHz": 6.21}, "Ir": {"Vzz_1e21_V_per_m2": 1.98, "asymmetry": 0.26, "Vzz_axis": "at right angles to c", "isotope": "191Ir", "quadrupole_coupling_size_MHz": 39.0, "highest_NQR_line_MHz": 19.7}, "P1": {"Vzz_1e21_V_per_m2": 2.64, "asymmetry": 0.0}, "P2": {"Vzz_1e21_V_per_m2": -1.81, "asymmetry": 0.16}}}, "ground_state": {"method": "r²SCAN", "program": "our DFT code", "energy_above_hull_meV_per_atom": 0, "magnetic_order": "none"}, "notes_on_the_results": {"notes": ["By Löwdin's projections in our DFT code, Ir's d orbitals hold 8.04 electrons, and dxy + dx²−y² − (dxz + dyz)/2 − dz² is +0.19, with z along the axis of Vzz. These counts move charge from anions to cations, so they compare only between sites with like neighbours, and to about 0.03 electron. A positive imbalance makes Vzz more positive, but uneven p orbitals, which aren't counted, often outweigh it.", "The gradient at Ir is less sure than the known error says.", "The gradient at Ni is less sure than the known error says. In our repeats of gradients over 0.3 × 10²¹ V/m² that passed our other checks, our DFT code's and VASP's sizes differed by over a quarter at 17 of 48 sites of Ni, against 4% of the sites of most other elements.", "At Y, Ni, P1 and P2, a coarser mesh of k-points may change the gradient by up to a quarter, or by 0.04 × 10²¹ V/m² where it is small."]}, "run_times": {"this_property": ["Our DFT code, r²SCAN single point with electric field gradients (9 atoms, 2,700 k-points): 2.4 min on 4 vCPUs (Intel Xeon).", "Our DFT code, r²SCAN single point with electric field gradients on a coarser k-mesh as a check (9 atoms, 1,600 k-points): 97 s on 4 vCPUs (Intel Xeon).", "Our DFT code, r²SCAN single point (9 atoms, 675 k-points): 33 s on 4 vCPUs (AMD EPYC).", "Together these used 18 vCPU-minutes."]}}